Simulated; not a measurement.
{"material": "amorphous SiO₂/largely crystalline HfO₂ with an oxide layer of Al", "family": "dipole layers between amorphous silica and largely crystalline hafnia", "design": {"dopant": "Al", "codopant": null, "share": 50}, "added_cations_1e14_per_cm2": {"Al": 7.26}, "method": "Learned potentials made this structure. NEP89 quenched the two films, and PET-MAD relaxed them, and then, with every mass set to 25 u, melted the middle of the stack at 5000 K, held it at 3200 K for 4.5 ps, cooled it to 1400 K in 9 ps and then to 100 K, and relaxed it. r²SCAN at 500 eV (PAW, Γ point, dipole correction) then relaxed it for up to 12 steps, towards 0.12 eV/Å. Atoms tagged 0 stayed where the potentials put them, and those tagged 2 moved as one body. The undoped stacks' and crystalline oxides' values were calculated beforehand in the DFT code, with the same PAW files. A threshold shift is the vacuum step of a blank, which is the same stack with a layer of HfO₂, less this stack's.", "check_against_measurements": "This method missed its check: for six elements, differences between mean shifts were 0.32 V off, where 0.25 was allowed and predicting no change gives 0.44. That supports a large change's direction, and not its size. The other quantities are unchecked. Measured with Al alone, in other stacks: +40 mV for each 10¹⁴/cm² (Suarez-Segovia et al., IEEE Electron Device Letters), and +0.12 V for 0.56 nm of its oxide (Zheng et al., IEEE Transactions on Electron Devices, 2022).", "limits": "There is no silicon channel, gate metal or fixed charge, and the layer was put at the interface by hand. The potentials have no explicit long-range electrostatics. PET-MAD's energies favour large dipoles more than r²SCAN's do, so it probably exaggerates differences between layers. The slab's free faces can set its gap. The melt's height is fixed by an assumed volume for each oxide, which the added thickness mostly repeats.", "note": "This is one small glass. Its step scatters from glass to glass by 0.6 to 1.2 V, depending on the layer, so only the mean of many is a prediction. A state's shares are as the DFT code divides it among the atoms, and another division would give other shares.", "zero_of_the_shifts": "The blank only adds HfO₂ to HfO₂, which should shift nothing, yet its vacuum step lies 0.26 ± 0.05 V from that of the stack with no layer, for an unknown cause. So the zero of these shifts is unsure by about that much, and those from the blank were mostly more negative than the measured ones.", "threshold_shift_of_all_cells_V": {"mean": 0.183, "standard_error": 0.08, "cells": 128, "mean_from_the_stack_with_no_layer": 0.448}, "r2SCAN": {"vacuum_step_hafnia_less_silica_eV": -1.685, "slab_gap_eV": 4.42, "highest_filled_state_shares": {"O": 0.93, "Si": 0.0, "Hf": 0.07, "Al": 0.0}, "lowest_empty_state_shares": {"O": 0.39, "Si": 0.0, "Hf": 0.6, "Al": 0.0}, "threshold_shift_V": 0.395, "largest_force_left_eV_per_angstrom": 0.064, "dopants": {"Al": {"effective_coordination_number": 4.22, "oxygen_bond_angstrom": 1.794, "share_of_its_oxygens_on_Si": 0.36, "share_of_its_oxygens_on_Hf": 0.71}}, "Si_O_Si_bridges": 42, "oxygens_on_one_Si": 12, "O_O_bonds": 0}, "structure_from_the_learned_potentials": {"cell_angstrom": [10.5, 10.5, 29.0], "elements": "O Si O Si O O O Si Si Si Si O O O O O O O Si O O O O O O O O Si Si O O O Si Si Si Si O O O O O Si O Si Si O O Si O O O Si Si Si O O Si O O O O O O O O O O Si Si O O Si O O O Hf Hf O O O O Hf Hf O O Hf O O O Hf Hf O Hf O O O O O O Hf Hf Hf O Hf Hf O O O O O O O O O Hf Hf Hf O O O O Hf Hf O O O Hf O O Hf O Hf Hf O Hf O O O O Hf O O O O Al O O Al O Al O O O Al O Al O Al O O Al O Al O", "tags": "00011100100010000111001100100010110000110000111000011111110011111011111012211122112222122111112111222211121111111112222122222211112121212212222211111111111111111111", "positions_angstrom": [[5.39, 8.342, 6.042], [2.246, 3.444, 6.126], [2.34, 6.485, 8.11], [3.579, 8.901, 10.908], [8.94, 5.313, 10.794], [4.81, 5.964, 15.156], [1.194, 2.421, 5.408], [0.856, 8.887, 6.624], [7.819, 4.291, 10.278], [4.861, 2.137, 6.741], [2.404, 6.354, 6.481], [0.125, 1.775, 7.734], [9.582, 9.129, 10.737], [1.341, 10.381, 6.187], [5.27, 7.155, 8.358], [6.27, 3.005, 6.752], [5.158, 4.375, 8.601], [4.072, 3.547, 10.774], [2.037, 0.918, 10.785], [1.823, 3.725, 16.251], [3.773, 2.955, 5.834], [7.704, 4.504, 8.636], [6.785, 7.886, 15.503], [0.72, 4.928, 11.952], [3.962, 6.274, 6.112], [1.108, 8.76, 8.222], [2.55, 7.805, 10.346], [6.443, 4.4, 7.605], [5.823, 9.786, 6.656], [7.312, 9.922, 6.067], [7.603, 0.207, 10.581], [1.628, 7.661, 5.886], [4.992, 4.462, 11.758], [7.158, 1.672, 11.053], [0.986, 2.712, 8.714], [5.941, 8.342, 9.213], [6.418, 5.698, 6.613], [5.719, 9.681, 8.285], [3.009, 10.259, 10.184], [0.994, 9.457, 12.731], [4.353, 1.982, 8.292], [0.433, 1.247, 6.23], [5.031, 0.62, 6.182], [8.786, 10.09, 6.62], [10.236, 10.097, 11.885], [5.109, 8.556, 10.569], [3.526, 9.07, 12.537], [1.553, 7.498, 9.124], [9.752, 8.802, 6.357], [9.444, 0.815, 5.768], [1.853, 4.984, 5.791], [1.032, 4.596, 13.513], [0.009, 5.146, 10.47], [2.439, 10.124, 13.118], [0.438, 0.69, 10.908], [2.6, 1.035, 12.301], [10.343, 8.901, 16.564], [6.048, 2.157, 9.992], [0.121, 3.906, 9.361], [8.699, 10.322, 8.235], [7.526, 8.262, 9.482], [6.467, 4.662, 11.138], [4.932, 3.773, 13.344], [0.421, 6.551, 9.791], [2.03, 2.167, 9.818], [2.088, 3.343, 7.725], [2.213, 5.555, 14.213], [8.409, 9.625, 9.704], [4.812, 3.006, 9.429], [8.304, 2.807, 10.768], [6.59, 1.696, 12.545], [5.295, 6.881, 6.756], [6.146, 7.692, 19.941], [7.746, 0.601, 23.587], [7.418, 9.351, 21.774], [4.794, 2.565, 19.481], [1.437, 2.007, 15.32], [8.879, 7.43, 19.562], [10.187, 0.606, 23.536], [4.89, 9.357, 21.578], [3.532, 8.412, 16.433], [9.815, 5.672, 19.478], [1.056, 4.101, 22.063], [2.496, 4.1, 23.589], [4.937, 7.606, 23.536], [8.892, 5.851, 23.163], [9.941, 2.037, 15.214], [7.746, 4.101, 23.592], [2.169, 2.351, 21.775], [9.52, 2.158, 19.444], [9.02, 3.842, 16.116], [5.172, 2.065, 17.624], [1.968, 3.789, 18.325], [8.334, 2.548, 17.558], [2.496, 0.6, 23.589], [0.972, 4.407, 19.909], [5.701, 0.651, 19.941], [8.62, 0.382, 19.399], [7.418, 2.352, 21.776], [3.641, 5.85, 23.164], [3.642, 9.349, 23.163], [6.306, 4.102, 22.064], [4.265, 5.822, 12.185], [5.127, 5.908, 19.45], [9.727, 9.231, 19.509], [2.168, 9.351, 21.775], [2.846, 2.133, 19.194], [5.901, 9.88, 17.405], [2.489, 6.071, 17.192], [0.74, 0.453, 19.985], [2.461, 1.069, 16.853], [10.389, 4.999, 17.437], [7.189, 2.841, 15.156], [3.212, 9.912, 18.575], [6.798, 1.581, 16.67], [1.055, 0.601, 22.064], [8.892, 2.352, 23.164], [10.187, 4.106, 23.533], [10.141, 2.358, 21.579], [8.817, 4.045, 19.701], [7.747, 7.601, 23.588], [1.056, 7.601, 22.061], [8.892, 9.351, 23.163], [2.496, 7.6, 23.587], [10.14, 9.36, 21.577], [10.14, 5.86, 21.578], [5.047, 9.323, 19.417], [8.88, 8.822, 17.286], [0.686, 9.57, 17.865], [2.148, 8.009, 18.22], [2.168, 5.85, 21.774], [3.979, 10.426, 16.305], [6.306, 7.601, 22.063], [3.77, 4.445, 18.973], [6.305, 0.6, 22.062], [5.185, 1.154, 15.15], [7.419, 5.85, 21.777], [10.187, 7.606, 23.534], [0.934, 7.621, 19.757], [3.641, 2.35, 23.165], [4.891, 2.357, 21.58], [4.936, 4.105, 23.536], [4.937, 0.603, 23.535], [4.89, 5.86, 21.579], [1.802, 0.78, 18.568], [6.065, 4.134, 19.948], [0.615, 7.478, 16.442], [7.315, 9.136, 16.487], [5.479, 6.338, 17.481], [5.908, 2.34, 13.976], [10.409, 4.92, 14.723], [9.22, 0.228, 12.949], [7.778, 5.258, 16.103], [4.009, 6.719, 16.535], [7.791, 0.112, 15.619], [3.926, 5.348, 13.813], [2.628, 0.108, 14.644], [9.223, 0.464, 14.653], [3.743, 7.492, 19.265], [1.552, 3.077, 13.649], [1.037, 5.645, 16.091], [10.426, 9.882, 15.329], [6.451, 6.294, 15.955], [0.535, 2.186, 18.13]]}, "structure_after_r2SCAN": {"cell_angstrom": [10.5, 10.5, 29.0], "elements": "O Si O Si O O O Si Si Si Si O O O O O O O Si O O O O O O O O Si Si O O O Si Si Si Si O O O O O Si O Si Si O O Si O O O Si Si Si O O Si O O O O O O O O O O Si Si O O Si O O O Hf Hf O O O O Hf Hf O O Hf O O O Hf Hf O Hf O O O O O O Hf Hf Hf O Hf Hf O O O O O O O O O Hf Hf Hf O O O O Hf Hf O O O Hf O O Hf O Hf Hf O Hf O O O O Hf O O O O Al O O Al O Al O O O Al O Al O Al O O Al O Al O", "tags": "00011100100010000111001100100010110000110000111000011111110011111011111012211122112222122111112111222211121111111112222122222211112121212212222211111111111111111111", "positions_angstrom": [[5.39, 8.342, 6.042], [2.246, 3.444, 6.126], [2.34, 6.485, 8.11], [3.59, 8.895, 10.903], [8.928, 5.329, 10.777], [4.759, 6.154, 14.982], [1.194, 2.421, 5.408], [0.856, 8.887, 6.624], [7.822, 4.289, 10.27], [4.861, 2.137, 6.741], [2.404, 6.354, 6.481], [0.125, 1.775, 7.734], [9.536, 9.079, 10.735], [1.341, 10.381, 6.187], [5.27, 7.155, 8.358], [6.27, 3.005, 6.752], [5.158, 4.375, 8.601], [4.099, 3.487, 10.762], [2.052, 0.887, 10.718], [1.724, 3.885, 16.089], [3.773, 2.955, 5.834], [7.704, 4.504, 8.636], [6.756, 8.046, 15.326], [0.745, 5.023, 11.852], [3.962, 6.274, 6.112], [1.108, 8.76, 8.222], [2.522, 7.824, 10.358], [6.443, 4.4, 7.605], [5.823, 9.786, 6.656], [7.312, 9.922, 6.067], [7.588, 0.2, 10.555], [1.628, 7.661, 5.886], [4.974, 4.492, 11.688], [7.178, 1.678, 11.013], [0.986, 2.712, 8.714], [5.941, 8.342, 9.213], [6.418, 5.698, 6.613], [5.719, 9.681, 8.285], [3.095, 10.272, 10.161], [0.949, 9.437, 12.705], [4.353, 1.982, 8.292], [0.433, 1.247, 6.23], [5.031, 0.62, 6.182], [8.786, 10.09, 6.62], [10.23, 10.086, 11.811], [5.117, 8.531, 10.578], [3.501, 9.079, 12.527], [1.553, 7.498, 9.124], [9.752, 8.802, 6.357], [9.444, 0.815, 5.768], [1.853, 4.984, 5.791], [1.024, 4.719, 13.409], [-0.014, 5.181, 10.407], [2.388, 10.12, 13.086], [0.468, 0.573, 10.755], [2.514, 1.028, 12.264], [10.312, 9.117, 16.377], [6.13, 2.188, 9.903], [0.121, 3.906, 9.361], [8.699, 10.322, 8.235], [7.522, 8.247, 9.456], [6.467, 4.676, 11.116], [4.898, 3.878, 13.289], [0.367, 6.582, 9.715], [2.032, 2.176, 9.813], [2.088, 3.343, 7.725], [2.186, 5.702, 14.094], [8.396, 9.61, 9.688], [4.841, 2.995, 9.41], [8.332, 2.82, 10.788], [6.543, 1.732, 12.477], [5.295, 6.881, 6.756], [6.047, 7.872, 19.759], [7.616, 0.796, 23.398], [7.288, 9.546, 21.584], [4.679, 2.751, 19.296], [1.347, 2.143, 15.195], [8.777, 7.619, 19.362], [10.056, 0.801, 23.347], [4.759, 9.552, 21.388], [3.503, 8.582, 16.324], [9.706, 5.852, 19.289], [0.925, 4.296, 21.873], [2.365, 4.295, 23.4], [4.806, 7.8, 23.346], [8.761, 6.046, 22.973], [9.849, 2.256, 15.004], [7.616, 4.296, 23.402], [2.038, 2.546, 21.585], [9.441, 2.334, 19.245], [8.945, 4.004, 15.939], [5.084, 2.183, 17.46], [1.865, 3.976, 18.146], [8.281, 2.722, 17.399], [2.366, 0.795, 23.399], [0.859, 4.576, 19.731], [5.598, 0.838, 19.768], [8.525, 0.565, 19.182], [7.288, 2.547, 21.586], [3.51, 6.045, 22.974], [3.511, 9.544, 22.973], [6.175, 4.297, 21.874], [4.217, 5.86, 12.027], [5.023, 6.083, 19.265], [9.638, 9.406, 19.309], [2.038, 9.546, 21.585], [2.736, 2.323, 19.031], [5.886, 10.042, 17.255], [2.408, 6.257, 17.02], [0.63, 0.663, 19.79], [2.414, 1.272, 16.708], [10.318, 5.202, 17.267], [7.14, 2.967, 15.034], [3.134, 10.102, 18.421], [6.754, 1.71, 16.564], [0.924, 0.796, 21.874], [8.762, 2.546, 22.975], [10.056, 4.301, 23.344], [10.01, 2.553, 21.389], [8.712, 4.232, 19.499], [7.616, 7.796, 23.399], [0.926, 7.796, 21.871], [8.761, 9.546, 22.974], [2.365, 7.794, 23.397], [10.01, 9.555, 21.388], [10.009, 6.055, 21.388], [4.964, 9.503, 19.249], [8.849, 9.009, 17.09], [0.644, 9.762, 17.689], [2.08, 8.189, 18.053], [2.038, 6.045, 21.585], [3.934, 10.61, 16.195], [6.175, 7.796, 21.873], [3.681, 4.62, 18.756], [6.175, 0.795, 21.873], [5.137, 1.277, 15.025], [7.288, 6.045, 21.587], [10.057, 7.801, 23.344], [0.83, 7.829, 19.579], [3.511, 2.545, 22.975], [4.76, 2.552, 21.391], [4.806, 4.3, 23.346], [4.806, 0.798, 23.345], [4.759, 6.055, 21.39], [1.718, 0.966, 18.385], [5.952, 4.316, 19.764], [0.563, 7.689, 16.217], [7.269, 9.295, 16.308], [5.408, 6.509, 17.307], [5.868, 2.44, 13.877], [10.365, 5.079, 14.562], [9.235, 0.352, 12.803], [7.698, 5.411, 15.926], [3.938, 6.886, 16.358], [7.738, 0.277, 15.452], [3.889, 5.47, 13.675], [2.586, 0.148, 14.586], [9.147, 0.678, 14.486], [3.648, 7.667, 19.113], [1.571, 3.205, 13.543], [0.956, 5.841, 15.925], [10.408, 10.187, 15.211], [6.388, 6.467, 15.78], [0.446, 2.354, 17.907]]}, "run_times": ["melt and quench of 2 cells with the learned potential PET-MAD, 64 runs (164 atoms): 2,243 to 5,578 s each on 4 vCPUs (AMD EPYC, Intel Xeon).", "r²SCAN relaxation, 128 runs (164 atoms): 92 to 671 s each on 16 vCPUs (AMD EPYC, Intel Xeon).", "HSE06 single point, 4 runs (164 atoms): 344 to 856 s each on 16 vCPUs (AMD EPYC, Intel Xeon)."]}